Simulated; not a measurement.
{"formula": "C3N3Cl3", "space_group": "C2/c", "property": "Bader charges", "method": {"name": "r²SCAN+rVV10, with Bader's analysis of the density", "program": "our DFT code", "known_error": "In our tests on over 100 crystals, our DFT code's and VASP's mean charges of an element differed by 0.01 e in the median, and by about 0.3 e at most, in perchlorates, where our DFT code's match a calculation with all the electrons."}, "notes": ["A Bader charge is not an oxidation state: in a salt it's usually smaller, and in an alloy it also counts how the atoms share the space.", "Our own script averages the atoms' charges, and gives any maximum of the density on a bond between two like atoms of a non-metal or metalloid to those atoms.", "The remaining notes are on the crystal's structure and ground state.", "In a crystal of molecules, the gap in r²SCAN+rVV10 was typically 35 to 45% narrower than by G₀W₀ in our tests."], "structure": {"cell": {"a": 12.795, "b": 7.375, "c": 7.32, "beta": 120.1}, "sites": [["C", "4e", 0, 0.1561, 0.25], ["C", "8f", 0.0899, 0.4162, 0.2615], ["N", "4e", 0, 0.5151, 0.25], ["N", "8f", 0.0958, 0.2368, 0.2613], ["Cl", "4e", 0, 0.9245, 0.25], ["Cl", "8f", 0.2094, 0.4671, 0.7768]], "relaxed_in": "r²SCAN+rVV10", "starting_structure": "a calculated one from the Materials Project"}, "values": {"mean_charges_e": {"C": 1.34, "N": -1.22, "Cl": -0.12}, "mean_basin_volumes_Å3": {"C": 5.8, "N": 15.1, "Cl": 28.9}}, "ground_state": {"method": "r²SCAN+rVV10", "program": "our DFT code", "energy_above_hull_meV_per_atom": 103, "magnetic_order": "none"}, "run_times": {"this_property": ["Our DFT code, r²SCAN+rVV10 single point with Bader charges (18 atoms, 5×5×5 k-mesh): 12 s on 16 vCPUs (AMD EPYC)."]}}